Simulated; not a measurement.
{"series": "The resistance of the Σ73 (1 1 12)[1-10] symmetric tilt boundary in cubic conductors", "what_changes": "the conductor, and with it any crystal structure and the boundary's lowest form, such as which element lies on its plane", "about": "These values are gathered from the members' own records, and the series may have further members that aren't given here. A pair of members is compared in the methods that have both. The methods disagree on it if two put it in opposite orders, each by more than any stated margin, and it's otherwise too close to tell if one is within that margin. Signs are counted likewise. A percentage is null where the mean size is within the margin. Agreement between methods doesn't show that they're right.", "quantities": [{"quantity": "the specific resistance at 300 K, in fΩ m²", "methods_and_checks": [{"for": ["Mo (bcc)"], "about": "Landauer transmission from plane-wave DFT, in r²SCAN, PBEsol and LAK (the meta-GGA of Lebeda, Aschebrock and Kümmel), across one flat, ordered boundary that r²SCAN relaxed from potentials' proposals. The resistance leaves out the perfect crystals' ballistic one. This method missed its lab check. As a share of what measured polycrystals show for each boundary crossed, which is itself uncertain by up to twofold, the median resistance of clean coincidence boundaries was about 90% in Al, 20% in Cu and 20% in Ni. Against less certain measurements it was about 50% in Au and 80% in Mo. Aluminium's coherent twin resisted 9 times as much as in its one measurement, in each of two programs. Earlier studies by this method missed too, as real boundaries in bulk metals resisted more than the calculated ones."}, {"for": ["Ta (bcc)", "W (bcc)"], "about": "Landauer transmission from plane-wave DFT, in r²SCAN, PBEsol, LAK (the meta-GGA of Lebeda, Aschebrock and Kümmel) and PBEsol+SOC (with spin–orbit coupling), across one flat, ordered boundary that r²SCAN relaxed from potentials' proposals. The resistance leaves out the perfect crystals' ballistic one. This method missed its lab check. As a share of what measured polycrystals show for each boundary crossed, which is itself uncertain by up to twofold, the median resistance of clean coincidence boundaries was about 90% in Al, 20% in Cu and 20% in Ni. Against less certain measurements it was about 50% in Au and 80% in Mo. Aluminium's coherent twin resisted 9 times as much as in its one measurement, in each of two programs. Earlier studies by this method missed too, as real boundaries in bulk metals resisted more than the calculated ones."}], "members": [{"member": "Mo (bcc)", "note": "The bicrystal in which it was searched was distorted even in its grains' middles, so thicker grains may have another form.", "r²SCAN": 0.508, "PBEsol": 0.491, "LAK": 0.529}, {"member": "Ta (bcc)", "r²SCAN": 0.523, "PBEsol": 0.489, "LAK": 0.568, "PBEsol+SOC": 0.497}, {"member": "W (bcc)", "r²SCAN": 0.796, "PBEsol": 0.722, "LAK": 0.942, "PBEsol+SOC": 0.896}], "agreement": {"margin": 0.02, "all methods": {"on_each_member's_sign": {"agree": 3, "disagree": 0}, "on_each_pair's_order": {"agree": 2, "disagree": 0, "too_close_to_tell": 1}}, "PBEsol against r²SCAN": {"on_each_member's_sign": {"agree": 3, "disagree": 0}, "on_each_pair's_order": {"agree": 2, "disagree": 0, "too_close_to_tell": 1}, "mean_difference": -0.0417, "mean_absolute_difference_as_percent_of_the_mean_size": 6.8, "mean_absolute_difference_in_changes_between_members_as_percent_of_their_mean_size": 19.8}, "LAK against r²SCAN": {"on_each_member's_sign": {"agree": 3, "disagree": 0}, "on_each_pair's_order": {"agree": 2, "disagree": 0, "too_close_to_tell": 1}, "mean_difference": 0.0707, "mean_absolute_difference_as_percent_of_the_mean_size": 11.6, "mean_absolute_difference_in_changes_between_members_as_percent_of_their_mean_size": 43.4}, "PBEsol+SOC against r²SCAN": {"on_each_member's_sign": {"agree": 2, "disagree": 0}, "on_each_pair's_order": {"agree": 1, "disagree": 0}, "mean_difference": 0.037, "mean_absolute_difference_as_percent_of_the_mean_size": 9.6, "mean_absolute_difference_in_changes_between_members_as_percent_of_their_mean_size": 46.2}}}]}